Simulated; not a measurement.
{"formula": "Ba3Mg9Ag2", "space_group": "Immm", "property": "Bader charges", "method": {"name": "r²SCAN, with Bader's analysis of the density", "program": "our DFT code", "known_error": "In our tests on over 100 crystals, our DFT code's and VASP's mean charges of an element differed by 0.01 e in the median, and by about 0.3 e at most, in perchlorates, where our DFT code's match a calculation with all the electrons."}, "notes": ["Sites are numbered by element in the order of the structure's list, and are given only where an element's atoms differ by 0.05 e or more.", "A Bader charge is not an oxidation state: in a salt it's usually smaller, and in an alloy it also counts how the atoms share the space.", "Our own script averages the atoms' charges, and gives any maximum of the density on a bond between two like atoms of a non-metal or metalloid to those atoms.", "Electrons between the atoms, as in an electride, count as an atom's unless the density has a maximum there."], "structure": {"cell": {"a": 5.122, "b": 11.328, "c": 14.383}, "sites": [["Ba", "2a", 0, 0, 0], ["Ba", "4i", 0, 0, 0.3112], ["Mg", "2d", 0.5, 0, 0.5], ["Mg", "8l", 0, 0.2827, 0.1103], ["Mg", "8l", 0, 0.3449, 0.3275], ["Ag", "4h", 0, 0.2197, 0.5]], "relaxed_in": "r²SCAN", "starting_structure": "a calculated one from the Alexandria database"}, "values": {"mean_charges_e": {"Ba": 1.05, "Mg": 0.27, "Ag": -2.8}, "charges_of_unlike_sites_e": {"Mg1": -0.51, "Mg2": 0.47, "Mg3": 0.27}, "mean_basin_volumes_Å3": {"Ba": 32.7, "Mg": 23.9, "Ag": 52.1}}, "ground_state": {"method": "r²SCAN", "program": "our DFT code", "energy_above_hull_meV_per_atom": 95, "magnetic_order": "none"}, "run_times": {"this_property": ["Our DFT code, r²SCAN single point with Bader charges (14 atoms, 288 k-points): 27 s on 16 vCPUs (Intel Xeon)."]}}